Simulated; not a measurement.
{"material": "A free film of monoclinic (P2₁/c) ZrO2 with (111) faces, 6 layers of cations thick, at its crystal's own lattice, bare, doped with 1 × (2 Gd for Zr and 1 O vacancy) in the cell", "series": ["A free film of ZrO2, 6 layers of cations thick, with 4 in each, at its crystal's own lattice, doped with 1 × (2 Gd for Zr and 1 O vacancy) in the cell. What changes is the phase and its face.", "A free film of a compound in the phase monoclinic (P2₁/c) with (111) faces, 6 layers of cations thick, at its crystal's own lattice, bare, doped with 1 × (2 Gd for the host's cation and 1 O vacancy) in the cell. What changes is the compound.", "A free film of monoclinic (P2₁/c) ZrO2 with (111) faces, 6 layers of cations thick, at its crystal's own lattice, bare, doped with 1 × (a dopant's neutral group) in the cell. What changes is the dopant."], "method": "Plane-wave PAW DFT in VASP 6.6.1, with static nuclei and a 600 eV cutoff, on a neutral periodic film of Zr22Gd2O47 with 14 Å of vacuum and a dipole correction. It was cut from the crystal's r²SCAN+rVV10 structure (indexed on a cell of 5.130, 5.234 and 5.291 Å at 90.0°, 99.1° and 90.0°), with a face of 7.328 × 7.442 Å at 115.0°. The 4f shell of Gd is held in the core. Energies are on a 1×2 k-mesh that is shifted off Γ. Levels are on a 2×2 one with Γ, which can miss a band's edge, and so are HSE06's energies, as differences from r²SCAN+rVV10's. One-shot HSE06 is HSE06's energy and levels on r²SCAN+rVV10's orbitals, without self-consistency. There is no vibrational energy, substrate or electrode. The cell has 24 cation sites, 4 in each layer, so the dopants aren't dilute. At each depth the learned potential PET-MAD, with an electrostatic term of ours, searched their sites and surroundings, from the undoped film's r²SCAN+rVV10 structure. The dopants stay in the named layers of cations, or for an anion beside them, and anything that only balances their charge may lie about a layer further. The middle is only 2 layers under a face's, so it isn't the bulk. It is both central layers, which dopants may share, so the sign of the vacuum's step there can depend on which the search took. r²SCAN+rVV10 relaxed the lowest few, with every atom free and steps from PET-MAD, and the other functionals' values are single points on the lowest that keeps the phase, or failing that the lowest. For the solution energy the undoped film takes up 2 cations of bixbyite Gd2O3 and gives off 2 cations of monoclinic ZrO2. By our own mark, a doped film keeps its phase if the bonds of the half of its cations that lie furthest from the dopants are, as vectors, within 0.16 Å of the undoped film's on average.", "known_errors": ["r²SCAN+rVV10's segregation energies, against 4 estimated from annealed surfaces (Y in ZrO2 and Al2O3, Ca in MgO and Mg in Al2O3): 143% off on average (our mark is 50%), and 3 are too large in size; 4 of 4 have the right sign. This missed our marks. Their trends across dopants, and the solution energies, are unchecked.", "The crystals' ionisation energies in HSE06, one-shot or self-consistent, against 9 from photoemission on oxides and GaN: 7% off on average (our mark is 10%), and 3 are too large in size; the changes between them are 71% off (mark 50%), and 24 of 27 go the right way. This missed our marks.", "A search with twice the effort, from another seed, found a lower form, by over 0.05 eV a cell, in 3 of 35 of the dopants' depths that keep their phase. The largest gain was 1.05 eV a cell, or 70% of their mean solution energy.", "In PBEsol, Quantum ESPRESSO's energies for each area differ from VASP's by 1.1% on average, in 82 of our bare films.", "On average over the 319 of our bare ZrO2 films that had both, one-shot HSE06 differs from self-consistent HSE06 by 0.2% in the energy for each area, +0.05 eV (+0.6%) in the ionisation energy and +0.12 eV (+2.4%) in the gap.", "A dopant's own empty level may be further off. One-shot gaps are wider than self-consistent ones by 10% in TiO2, 32% in CeO2, and within 5% of them in our other compounds that had both.", "A doped film often has several nearly tied forms, and which is lowest can change the vacuum's step by 1 eV, or as much as its whole size."], "thickness_at_the_crystal's_density_nm": 1.7, "segregation_energy_eV_per_Gd": {"about": "The film's energy with the dopants there, over that with them in its middle.", "in the top layer": {"r²SCAN+rVV10": -0.971, "r²SCAN": -0.942, "PBEsol": -0.88, "LDA": -0.908, "one-shot HSE06": -0.922, "methods_agree_on_the_sign": "yes"}, "in the second layer": {"r²SCAN+rVV10": -0.586, "r²SCAN": -0.584, "PBEsol": -0.556, "LDA": -0.562, "one-shot HSE06": -0.59, "methods_agree_on_the_sign": "yes"}}, "about_the_edges": "Against the vacuum beside each face. The film's own edges are its last filled and first empty levels, wherever in the film they lie.", "the_undoped_film's_own_edges_eV": {"r²SCAN+rVV10": {"top": {"ionisation_energy": 7.12, "electron_affinity": 2.96}, "bottom": {"ionisation_energy": 7.12, "electron_affinity": 2.96}, "gap": 4.16}, "one-shot HSE06": {"top": {"ionisation_energy": 7.86, "electron_affinity": 2.52}, "bottom": {"ionisation_energy": 7.87, "electron_affinity": 2.52}, "gap": 5.35}}, "about_the_sites": "Coordinations are Hoppe's effective ones, with their weighted bond lengths, and charges are Bader's. A vacancy's place is the undoped film's O site that is left over when the others are paired with the doped film's anions. Those often move so that two or more sites share the vacancy, and another of them, a few Å away, could then as well have been given.", "with_the_dopants": {"in the top layer": {"search": "PET-MAD relaxed 797 starts, of which 0 left the phase, and r²SCAN+rVV10 relaxed 2. Of PET-MAD's starts, 1 came from the forms that like dopants or hosts take. The others ended +0.35 eV from this one.", "r²SCAN+rVV10_change_in_the_bonds_far_from_them_A": 0.01, "that_change_in_each_layer_from_the_top_A": [0.43, 0.18, 0.04, 0.01, 0.01, 0.0], "solution_energy_eV_per_Gd": {"r²SCAN+rVV10": -0.325, "r²SCAN": -0.305, "PBEsol": -0.272, "LDA": -0.286, "one-shot HSE06": -0.297, "methods_agree_on_the_sign": "yes"}, "change_from_the_undoped_film_in_the_top's_vacuum_over_the_bottom's_eV": {"r²SCAN+rVV10": -0.28, "r²SCAN": -0.28, "PBEsol": -0.28, "LDA": -0.28}, "the_film's_own_edges_eV": {"r²SCAN+rVV10": {"top": {"ionisation_energy": 6.61, "electron_affinity": 2.64}, "bottom": {"ionisation_energy": 6.89, "electron_affinity": 2.92}, "gap": 3.97}, "one-shot HSE06": {"top": {"ionisation_energy": 7.37, "electron_affinity": 2.2}, "bottom": {"ionisation_energy": 7.64, "electron_affinity": 2.47}, "gap": 5.17}}, "r²SCAN+rVV10_sites": [{"what": "Gd", "depth_under_the_top_layer_A": -0.05, "coordination": 5.9, "bond_A": 2.334, "bader_charge_e": 2.15}, {"what": "Gd", "depth_under_the_top_layer_A": -0.11, "distances_to_those_before_A": [3.69], "coordination": 5.1, "bond_A": 2.292, "bader_charge_e": 2.13}, {"what": "O vacancy", "depth_under_the_top_layer_A": -1.01, "distances_to_those_before_A": [3.55, 1.93]}]}, "in the second layer": {"search": "PET-MAD relaxed 803 starts, of which 1 left the phase, and r²SCAN+rVV10 relaxed 2. Of PET-MAD's starts, 3 came from the forms that like dopants or hosts take. The others ended +0.31 eV from this one.", "r²SCAN+rVV10_change_in_the_bonds_far_from_them_A": 0.06, "that_change_in_each_layer_from_the_top_A": [0.44, 0.38, 0.18, 0.09, 0.05, 0.02], "solution_energy_eV_per_Gd": {"r²SCAN+rVV10": 0.061, "r²SCAN": 0.053, "PBEsol": 0.052, "LDA": 0.06, "one-shot HSE06": 0.035, "methods_agree_on_the_sign": "yes"}, "change_from_the_undoped_film_in_the_top's_vacuum_over_the_bottom's_eV": {"r²SCAN+rVV10": -0.73, "r²SCAN": -0.73, "PBEsol": -0.66, "LDA": -0.66}, "the_film's_own_edges_eV": {"r²SCAN+rVV10": {"top": {"ionisation_energy": 6.38, "electron_affinity": 2.59}, "bottom": {"ionisation_energy": 7.11, "electron_affinity": 3.32}, "gap": 3.79}, "one-shot HSE06": {"top": {"ionisation_energy": 7.13, "electron_affinity": 2.19}, "bottom": {"ionisation_energy": 7.86, "electron_affinity": 2.92}, "gap": 4.94}}, "r²SCAN+rVV10_sites": [{"what": "Gd", "depth_under_the_top_layer_A": 2.81, "coordination": 6.6, "bond_A": 2.312, "bader_charge_e": 2.12}, {"what": "Gd", "depth_under_the_top_layer_A": 2.76, "distances_to_those_before_A": [3.57], "coordination": 6.7, "bond_A": 2.339, "bader_charge_e": 2.14}, {"what": "O vacancy", "depth_under_the_top_layer_A": 1.32, "distances_to_those_before_A": [3.75, 3.54]}]}, "in the middle": {"search": "PET-MAD relaxed 899 starts, of which 31 left the phase, and r²SCAN+rVV10 relaxed 5. Of PET-MAD's starts, 4 came from the forms that like dopants or hosts take. The others ended +0.21, +0.21, +0.26 and +0.35 eV from this one.", "r²SCAN+rVV10_change_in_the_bonds_far_from_them_A": 0.06, "that_change_in_each_layer_from_the_top_A": [0.08, 0.16, 0.36, 0.25, 0.06, 0.02], "solution_energy_eV_per_Gd": {"r²SCAN+rVV10": 0.647, "r²SCAN": 0.637, "PBEsol": 0.608, "LDA": 0.622, "one-shot HSE06": 0.624, "methods_agree_on_the_sign": "yes"}, "change_from_the_undoped_film_in_the_top's_vacuum_over_the_bottom's_eV": {"r²SCAN+rVV10": -0.25, "r²SCAN": -0.25, "PBEsol": -0.23, "LDA": -0.23}, "the_film's_own_edges_eV": {"r²SCAN+rVV10": {"top": {"ionisation_energy": 6.86, "electron_affinity": 2.87}, "bottom": {"ionisation_energy": 7.11, "electron_affinity": 3.12}, "gap": 3.99}, "one-shot HSE06": {"top": {"ionisation_energy": 7.61, "electron_affinity": 2.45}, "bottom": {"ionisation_energy": 7.86, "electron_affinity": 2.7}, "gap": 5.16}}, "r²SCAN+rVV10_sites": [{"what": "Gd", "depth_under_the_top_layer_A": 8.48, "coordination": 6.7, "bond_A": 2.312, "bader_charge_e": 2.12}, {"what": "Gd", "depth_under_the_top_layer_A": 5.76, "distances_to_those_before_A": [3.61], "coordination": 6.0, "bond_A": 2.273, "bader_charge_e": 2.1}, {"what": "O vacancy", "depth_under_the_top_layer_A": 6.46, "distances_to_those_before_A": [4.24, 1.95]}]}}, "r²SCAN+rVV10_structure_with_the_dopants_in_the_top_layer": {"cell_A": [[7.328, 0.0, 0.0], [-3.15, 6.743, 0.0], [0.0, 0.0, 30.4]], "fractional_positions": {"O": "0.1981 0.3255 0.7693; 0.6400 0.6874 0.7671; 0.5930 0.2136 0.7600; 0.1333 0.7605 0.7478; 0.8238 0.0332 0.7178; 0.7653 0.5223 0.7024; 0.3977 0.6030 0.6978; 0.3228 0.2331 0.6827; 0.9872 0.3564 0.6691; 0.5191 0.9939 0.6671; 0.9554 0.8559 0.6603; 0.1784 0.6852 0.6241; 0.5771 0.5241 0.6185; 0.1254 0.1745 0.6093; 0.7652 0.2715 0.6029; 0.6958 0.9110 0.5879; 0.3515 0.0176 0.5769; 0.9007 0.6656 0.5710; 0.3020 0.5106 0.5644; 0.5385 0.3408 0.5299; 0.9388 0.1846 0.5241; 0.4892 0.8344 0.5169; 0.1423 0.9380 0.5078; 0.0550 0.5686 0.4933; 0.7135 0.6753 0.4849; 0.2624 0.3280 0.4767; 0.6637 0.1682 0.4709; 0.9018 0.0001 0.4368; 0.3020 0.8419 0.4314; 0.8503 0.4915 0.4222; 0.5048 0.5972 0.4142; 0.4235 0.2333 0.3994; 0.0777 0.3353 0.3905; 0.6241 0.9793 0.3841; 0.0275 0.8268 0.3777; 0.2597 0.6611 0.3428; 0.6653 0.5138 0.3366; 0.2147 0.1516 0.3294; 0.8550 0.2486 0.3226; 0.8067 0.8932 0.3054; 0.4436 0.9944 0.3006; 0.9804 0.6174 0.2850; 0.3813 0.4867 0.2837; 0.6066 0.3134 0.2477; 0.0334 0.1886 0.2417; 0.5864 0.8114 0.2394; 0.2304 0.9122 0.2307", "Gd": "0.9354 0.3538 0.7417; 0.4778 0.8826 0.7395", "Zr": "0.4549 0.3944 0.7407; 0.8927 0.7963 0.7299; 0.8130 0.0651 0.6457; 0.2641 0.9994 0.6415; 0.2927 0.4667 0.6413; 0.8549 0.5364 0.6361; 0.6225 0.6534 0.5534; 0.1849 0.7212 0.5495; 0.6547 0.1256 0.5446; 0.2155 0.1990 0.5420; 0.9848 0.3123 0.4583; 0.5491 0.3845 0.4566; 0.0151 0.7837 0.4512; 0.5791 0.8539 0.4491; 0.3496 0.9734 0.3669; 0.9094 0.0397 0.3630; 0.3742 0.4445 0.3574; 0.9417 0.5145 0.3536; 0.6984 0.6177 0.2724; 0.2913 0.7286 0.2701; 0.7576 0.1053 0.2637; 0.2931 0.1645 0.2619"}}, "run_times": ["a crystal's r²SCAN+rVV10 relaxation in VASP, with steps from PET-MAD (12 atoms): 274 s on 16 vCPUs (AMD EPYC).", "a search of the faces with the learned potential PET-MAD, 2 runs (72 atoms): 223 to 258 s each on 16 vCPUs (AMD EPYC, Intel Xeon).", "a film's r²SCAN+rVV10 relaxation in VASP, with steps from PET-MAD, 10 runs (71 to 72 atoms): 889 to 1,929 s each on 16 vCPUs (AMD EPYC, Intel Xeon).", "a search of the dopants' sites with the learned potential PET-MAD, 12 runs (71 atoms): 212 to 646 s each on 32 vCPUs (AMD EPYC, Intel Xeon).", "a search of the dopants' sites with the learned potential PET-MAD, 3 runs (71 atoms): 31 to 97 s each on 8 vCPUs (AMD EPYC).", "a film's single points in VASP, in r²SCAN+rVV10, r²SCAN, PBEsol and the LDA, with Bader's charges by critic2, 4 runs (71 to 72 atoms): 1,325 to 3,736 s each on 16 vCPUs (AMD EPYC, Intel Xeon).", "a film's one-shot HSE06 single point in VASP, after one in r²SCAN+rVV10, 4 runs (71 to 72 atoms): 1,183 to 2,095 s each on 32 vCPUs (AMD EPYC, Intel Xeon).", "a crystal's single points in VASP, in r²SCAN+rVV10, r²SCAN, PBEsol and the LDA, with Bader's charges by critic2 (12 atoms): 274 s on 8 vCPUs (AMD EPYC).", "a crystal's one-shot HSE06 single point in VASP, after one in r²SCAN+rVV10, 2 runs (12 atoms): 165 to 197 s each on 8 vCPUs (AMD EPYC, Intel Xeon).", "a crystal's r²SCAN+rVV10 relaxation in VASP, with steps from PET-MAD (40 atoms): 1,020 s on 32 vCPUs (Intel Xeon).", "a crystal's single points in VASP, in r²SCAN+rVV10, r²SCAN, PBEsol and the LDA, with Bader's charges by critic2 (40 atoms): 700 s on 32 vCPUs (AMD EPYC).", "a crystal's one-shot HSE06 single point in VASP, after one in r²SCAN+rVV10 (40 atoms): 790 s on 16 vCPUs (AMD EPYC).", "a crystal's single points in VASP, in r²SCAN+rVV10, r²SCAN, PBEsol and the LDA, with Bader's charges by critic2 (12 atoms): 179 s on 16 vCPUs (AMD EPYC)."]}